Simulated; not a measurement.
{"formula": "NdP3O9·3H2O", "space_group": "P-6", "property": "refractive index and optical absorption", "method": {"name": "r²SCAN by independent particles, moved to HSE06's gap, without excitons, local fields, phonons or spin–orbit coupling", "program": "our DFT code"}, "notes": ["The 4f electrons of Nd are held in the core, so every transition from or to them is missing, and the real crystal can absorb light below these onsets.", "The onsets share the error of HSE06's gap. In our tests on 19 crystals other than halides to which it gave over 6 eV, HSE06 missed the measured gap, mostly an edge of absorption, by 0.65 eV on average, and was usually too narrow.", "The remaining notes are on the crystal's structure and ground state.", "Nd is calculated as trivalent, with its 4f electrons held in the core, so their moment and levels are left out. Its PAW file is pslibrary's, regenerated with an added f projector that was set by agreement with VASP.", "The gap in r²SCAN is usually too narrow, but the 4f levels that are left out, above all Pr's and Tb's, can really lie inside a wide gap, and make the real one narrower still."], "structure": {"cell": {"a": 6.657, "c": 6.105}, "sites": [["Nd", "1a", 0, 0, 0], ["H", "6l", 0.0402, 0.4909, 0.1249], ["P", "3k", 0.3848, 0.2772, 0.5], ["O", "3j", 0.0324, 0.3977, 0], ["O", "3k", 0.4764, 0.0964, 0.5], ["O", "6l", 0.2653, 0.2595, 0.2894]], "relaxed_in": "r²SCAN", "starting_structure": "a calculated one from the Materials Project"}, "values": {"refractive_index_at_long_wavelengths": 1.58, "electronic_permittivity": 2.49, "refractive_index_at_589_nm": 1.59, "refractive_index_at_589_nm_by_polarisation": {"across c": 1.57, "along c": 1.62}, "birefringence_at_long_wavelengths": 0.051, "birefringence_at_589_nm": 0.053, "abbe_number": 80, "onset_of_direct_absorption_at_1_per_μm_eV": 8.01, "onset_above_band_gap_eV": 0.65, "onset_of_direct_absorption_at_10_per_μm_eV": 8.9, "direct_absorption_at_589_nm_per_μm": 0, "efficiency_of_an_ideal_solar_cell_0.5_μm_thick_by_direct_absorption_percent": 0.0}, "ground_state": {"method": "r²SCAN", "program": "our DFT code", "energy_above_hull_meV_per_atom": 32, "magnetic_order_without_4f_moments": "none"}, "notes_on_the_results": {"notes": ["Every transition is moved up by 1.22 eV, which makes the least direct gap 7.65 eV, as in HSE06. The band gap in HSE06 is 7.35 eV, and without phonons nothing is absorbed between the two.", "The transition across r²SCAN's least direct gap, at Γ, is weak: its Kane energy 2|p|²/m is 0.17 eV, as a mean over polarisations (0.00 across c and 0.51 along c). The first transition at that point whose mean Kane energy is 1 eV or more lies 0.28 eV higher.", "Direct absorption that is under 1 per μm, but can still matter in a thick piece, begins at the least direct gap of 7.65 eV.", "Some polarisation reaches 1 per μm at 7.99 eV, and at 8.28 eV all of them do, a spread of 0.29 eV. By axis, it is first reached at 7.99 eV across c and 8.28 eV along c.", "Up to 15 eV, the mean ε₂, smoothed, has peaks of 2.6 at 10.1 eV, 2.8 at 11.5 eV and 3.2 at 12.6 eV."], "on_the_method": {"known_error": "We have no test with 4f electrons held in the core, and in our tests on 54 other crystals with direct gaps over 1.2 eV, it missed the refractive index measured below the gap by 3% on average."}}, "run_times": {"this_property": ["Our DFT code, HSE06 single point with band energies (22 atoms, 3×3×3 k-mesh, bands at 4 k-points): 64 s on 16 vCPUs (AMD EPYC).", "Our DFT code, r²SCAN single point with independent-particle optics, 2 runs (22 atoms, 5×5×5 k-mesh): 25 s (1 k-point for the optics, 46 empty bands) and 5.3 min (65 empty bands) on 4 vCPUs (AMD EPYC).", "Together these used 40 vCPU-minutes."]}}